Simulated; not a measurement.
{"formula": "Mn2HfS4", "space_group": "P4_122", "property": "magnetocrystalline anisotropy and orbital moments", "method": {"name": "r²SCAN with spin–orbit coupling, in the projected form, by second variation, without the spins' canting", "program": "dft", "known_error": "On insulators with first-row d³ or high-spin d⁵ ions in our tests, it missed the measured anisotropy by up to 0.35 meV per magnetic atom. On eight of those in the DFT code, second variation missed by up to 0.13 meV, which was half of that crystal's measured value, and gave the wrong sign for one with a tiny anisotropy. r²SCAN has no unique form for spins that can tilt. On 60 random magnets with small cells, in the DFT code but with older PAW data and coarser k-meshes, the spin–orbit part in its multicollinear form, which we trust less, differed from the projected form's by a median of 21%, and had the other sign for 6."}, "notes": ["In the calculated order, spins are parallel out to 3.68 Å, and opposed in all of the Mn1–Mn2 pairs at 4.34 Å and in all at 4.39 Å. An element's sites are numbered as they come in the structure. The real crystal's pattern can be another.", "With so heavy an element, second variation can be a third off a self-consistent result.", "The anisotropy is for 0 K, and includes the dipolar energy. We haven't tested the orbital moments against measurements.", "The remaining notes are on the crystal's structure and ground state.", "r²SCAN can choose the wrong magnetic order, or give one to a crystal that really has none."], "caution": "Some of these results are doubtful; see the notes after them.", "structure": {"cell": {"a": 7.448, "c": 10.478}, "sites": [["Mn", "4a", 0, 0.2459, 0], ["Mn", "4c", 0.2496, 0.2496, 0.375], ["Hf", "4b", 0.5, 0.2361, 0], ["S", "8d", 0.0125, 0.2509, 0.7547], ["S", "8d", 0.2551, 0.4858, 0.9926]], "relaxed_in": "r²SCAN", "starting_structure": "a calculated one from the Alexandria database"}, "values": {"anisotropy_constant_MJ_per_m3": -0.018, "anisotropy_energy_meV_per_magnetic_atom": -0.0082, "easy_plane_at_right_angles_to": "c", "direction_is_clear_of_the_known_error": false, "orbital_moments_μB": {"spins along c": {"Mn1": 0.004, "Mn2": 0.005, "Hf": -0.003}, "spins along a": {"Mn1": 0.005, "Mn2": 0.005, "Hf": -0.003}}}, "ground_state": {"method": "r²SCAN", "program": "dft", "energy_above_hull_meV_per_atom": 20, "magnetic_order": "ferrimagnetic"}, "notes_on_the_results": {"notes": ["Spin–orbit coupling is added to the collinear state by second variation. In r²SCAN the spin moments within atomic spheres are Mn1 4.30, Mn2 −4.12, Hf −0.03 μB. Without spin–orbit coupling, and on a rough k-mesh, the gap is about 0.5 eV.", "The spins come out lying in the plane at right angles to c. Along c they cost 0.0082 meV per magnetic atom more, so K = −0.0181 MJ/m³, to within about 0.0002 from the k-points and their smearing. K is less than semilocal functionals usually miss by in an insulator, so which direction is easier isn't settled.", "In meV per magnetic atom, the energy along a less that along c is made of −0.0174 from spin–orbit coupling in second variation and +0.0092 from the dipolar fields between the atoms (without a sample's shape). Half the change in each element's spin–orbit energy is Mn −0.0086, Hf −0.0107, S +0.0018. That splits what two elements cause together equally between them, and would add up to the first part if second order were exact.", "Orbital moments are means over a site's atoms, projected on orthogonalised (Löwdin) atomic orbitals, in second variation, and positive where parallel to the atom's spin.", "The dipolar part is summed over the spin density of the run without spin–orbit coupling. It leaves out each atom's field on itself, taking an atom to be all the points that lie nearest to it. With touching spheres as the atoms, it would be +0.0093 meV per magnetic atom, in place of +0.0092.", "In its projected form, r²SCAN sees the spin density only along the direction that is being tested, so a tilt of the spins away from that direction has no exchange field. Symmetry lets the spins cant when they lie along some of these directions. The projected form leaves out the energy of that canting, which can exceed the whole anisotropy, and reverse its sign. Second variation in the multicollinear form, which includes canting but can also give an ion a false anisotropy, above all one of spin ½, would make the whole energy along a less that along c −0.0104 meV per magnetic atom, in place of −0.0082.", "The finest k-mesh has 256 points, with a smearing of 0.05 eV. The directions are compared by their free energies at that smearing. The PAW data and the cutoff, of 528 eV, are the defaults of the DFT code.", "The remaining notes are on the crystal's structure and ground state.", "Without a U, the gap in r²SCAN of a compound with moments on an open d shell can be several times too narrow."]}, "run_times": {"this_property": ["r²SCAN single point (28 atoms, 32 k-points, spin-polarised): 38 s on 8 vCPUs (Intel Xeon).", "NumPy and SciPy, dipolar sum over the spin density: 32 s on 8 vCPUs (Intel Xeon).", "r²SCAN single point with force-theorem magnetic anisotropy, continued from the converged state, 3 runs (28 atoms, 32 k-points, spin-polarised): from 88 s to 6.6 min (256-point k-mesh for the non-self-consistent bands) on 8 vCPUs (Intel Xeon), summing to 13 min.", "Together these used 1.9 vCPU-hours."]}}